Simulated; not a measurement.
{"formula": "Nb5Ru10ZnB4", "space_group": "P4/m", "property": "Mössbauer parameters", "of": {"nucleus": "99Ru"}, "method": {"name": "r²SCAN", "program": "dft", "known_error": "In our tests its isomer shifts missed 11 measured ones by 0.06 mm/s on average, of a range of 1.9."}, "notes": ["The parameters are for atoms at rest. Velocities are for the γ ray of 89.4 keV. The coupling is eQVzz, for the excited level's tabulated quadrupole moment Q of +231 mb (Stone, IAEA, INDC(NDS)-0833, 2021). A site's number counts its element's sites in the structure's order.", "The isomer shift is against Ru metal, from the density at the nucleus by a straight line that is fitted to the measured shifts of 11 sites. Four of those are complex ions, which we calculated in salts of our own choice. We haven't compared this nucleus's calculated couplings with measured ones."], "values": {"sites": {"Ru1": {"isomer_shift_mm_per_s": -0.09, "quadrupole_coupling_mm_per_s": 0.45, "Vzz_1e21_V_per_m2": 5.81, "asymmetry": 0.74, "Vzz_axis": "along c"}, "Ru2": {"isomer_shift_mm_per_s": -0.11, "quadrupole_coupling_mm_per_s": -0.21, "Vzz_1e21_V_per_m2": -2.7, "asymmetry": 0.37, "Vzz_axis": "at right angles to c"}, "Ru3": {"isomer_shift_mm_per_s": -0.22, "quadrupole_coupling_mm_per_s": -0.18, "Vzz_1e21_V_per_m2": -2.33, "asymmetry": 0.61, "Vzz_axis": "at right angles to c"}}, "mean_isomer_shift_mm_per_s": -0.15}, "structure": {"cell": {"a": 9.301, "c": 3.009}, "sites": [["Nb", "1a", 0, 0, 0], ["Nb", "4j", 0.1797, 0.326, 0], ["Ru", "2f", 0, 0.5, 0.5], ["Ru", "4k", 0.0718, 0.7811, 0.5], ["Ru", "4k", 0.2852, 0.5712, 0.5], ["Zn", "1c", 0.5, 0.5, 0], ["B", "4j", 0.1304, 0.6164, 0]], "relaxed_in": "r²SCAN", "starting_structure": "a guess, made by putting other elements into another crystal's structure, and relaxing or resizing it with learned potentials"}, "ground_state": {"method": "r²SCAN", "program": "dft", "energy_above_hull_meV_per_atom": 0, "magnetic_order": "none"}, "notes_on_the_results": {"notes": ["At Ru3, a coarser mesh of k-points changes the quadrupole coupling by 0.02 mm/s.", "By Löwdin's projections, Ru1's d orbitals hold 7.21 electrons, and dxy + dx²−y² − (dxz + dyz)/2 − dz² is +0.06, with z along the axis of Vzz; Ru2's d orbitals hold 7.26 electrons, and dxy + dx²−y² − (dxz + dyz)/2 − dz² is −0.12, with z along the axis of Vzz; Ru3's d orbitals hold 7.36 electrons, and dxy + dx²−y² − (dxz + dyz)/2 − dz² is −0.01, with z along the axis of Vzz. These counts move charge from anions to cations, so they compare only between sites with like neighbours, and to about 0.03 electron. A positive imbalance makes Vzz more positive, but uneven p orbitals, which aren't counted, often outweigh it."]}, "run_times": {"this_property": ["r²SCAN single point with electric field gradients, 2 runs (20 atoms): 16 s (352 k-points) and 20 s (700 k-points) on 16 vCPUs (AMD EPYC).", "r²SCAN single point (20 atoms, 352 k-points): 23 s on 16 vCPUs (AMD EPYC).", "Together these used 16 vCPU-minutes."]}}